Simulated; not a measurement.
{"formula": "Ga2TeS2", "space_group": "Cc", "property": "point defect", "of": {"defect": "Si on Ga's site", "site": ["Ga", "4a", 0, 0.0707, 0]}, "method": {"name": "HSE06 supercell at one k-point, with the atoms held where r²SCAN+rVV10 left them after a search in PBEsol, and corrected for its size", "program": "VASP 6.6.1, with our DFT code for the band gap and the permittivities, and pydefect 0.10.1 for the correction"}, "notes": ["Charges from +1 to −1 were calculated, in a supercell of 50 atoms whose images lie 10.5 Å apart. There, at one mean-value k-point, away from Γ, VASP relaxed 13 defect structures with PBEsol, and then, with r²SCAN+rVV10, the best at each charge that the defect held. A relaxation stops, often at its first step in the second functional, once it is predicted to gain under 4 meV more in the first or 8 meV in the second, and that gain is counted. One that runs out of steps may have up to 50 meV left. The size correction (after Kumagai and Oba) uses a static permittivity of 9.4 to 14.1 by axis. Of two sites it is on the one that is lowest at a charge of +1, by 0.06 eV in PBEsol. Its other charges were started only there, and on another site its levels may differ.", "Only the nearest neighbours are listed, so longer bonds may be left out.", "The remaining notes are on the crystal's structure and ground state.", "The gap in r²SCAN+rVV10 is typically 20 to 30% too narrow, by our tests.", "With spin–orbit coupling a gap in r²SCAN+rVV10 is usually too narrow, so it needn't be nearer the real one than the gap without."], "caution": "Some of these results are doubtful; see the notes after them.", "structure": {"cell": {"a": 11.956, "b": 6.483, "c": 7.385, "beta": 119.77}, "sites": [["Ga", "4a", 0, 0.0707, 0], ["Ga", "4a", 0.1481, 0.4065, 0.4809], ["Te", "4a", 0.3529, 0.3598, 0.0979], ["S", "4a", 0.0313, 0.4126, 0.1149], ["S", "4a", 0.1877, 0.0886, 0.6061]], "relaxed_in": "r²SCAN+rVV10", "starting_structure": "a calculated one from the Open Quantum Materials Database"}, "values": {"host_band_gap_eV": 2.53, "stable_charges": null, "transition_levels": [{"charges": "+1/-1", "above_valence_band_eV": null, "below_conduction_band_eV": null}]}, "ground_state": {"method": "r²SCAN+rVV10", "program": "our DFT code", "energy_above_hull_meV_per_atom": 58, "magnetic_order": "none"}, "notes_on_the_results": {"notes": ["VASP then ran HSE06 on four of the defect's structures and on the perfect cell, with the atoms held. Those are the states that were stable in r²SCAN or might become so, and the hybrid hasn't tested any other charge. The valence-band top is the perfect cell's highest level, moved by r²SCAN's step from its k-point to the true top, and the gap of 2.5 eV is HSE06's by our DFT code. These values leave out spin–orbit coupling, which narrows the ground state's gap by 0.11 eV.", "As the Fermi level rises through the gap, the defect's charge seems to go from +1 to −1. (+1/−1) isn't settled: at a charge of 0, the study in r²SCAN, with self-interaction taken out, traps its electron, and the hybrid binds it less than that study does, and by under 0.6 eV if at all, on a structure from that study. Whatever that state's energy, the charges +1 and −1 cross 2.11 eV above the valence-band top and 0.42 eV below the conduction-band bottom, so the donor level is at least that deep. The charge of −1 may not be stable at all, since the state at a charge of 0 may lie lower.", "Counting from the valence-band top, the study from r²SCAN+rVV10's energies, in the same gap, has (+1/−1) at 2.04 eV.", "At a charge of +1, it has 2 S at 2.09 to 2.18 Å and 2 Te at 2.52 to 2.56 Å, where Ga had 2 S at 2.23 to 2.34 Å and 2 Te at 2.60 to 2.63 Å. At a charge of −1, it has 1 S at 2.20 Å and 2 Te at 2.59 to 2.64 Å, where Ga had 2 S at 2.23 to 2.34 Å and 2 Te at 2.60 to 2.63 Å (of which 1 S is now 4.13 Å away), and lies 1.8 Å off the site.", "These further numbers aren't settled. A state at a charge of 0 isn't counted, since a carrier is bound less than in r²SCAN with its self-interaction taken out. If it is counted, then by HSE06's own states, at +1, 0 and −1, the metastable (+1/0) lies 0.25 eV below the conduction-band bottom.", "HSE06 often makes so wide a gap too narrow, by a few tenths of an eV or, in the widest, by over 2 eV, so levels may lie further from one edge or both than is given, and one just inside the true gap may be missed.", "The remaining notes are on the crystal's structure and ground state.", "The crystal lies 58 meV per atom above another structure of this formula, one from the Materials Project in space group I4_1md."], "on_the_method": {"known_error": "Twenty donors' levels were 0.13 eV from measured ones on average, but the eight deeper than 0.1 eV were 0.3 off and the worst 1.2."}}, "run_times": {"this_property": ["Our DFT code, r²SCAN single point, 2 runs (10 atoms): 8 s (36 k-points) and 23 s (180 k-points) on 4 vCPUs (AMD EPYC).", "Our DFT code, r²SCAN single point with band energies (10 atoms, 36 k-points, bands at 90 k-points): 10 s on 16 vCPUs (AMD EPYC).", "Our DFT code, r²SCAN single point with band energies, 3 runs (10 atoms): from 8 s (36 k-points, bands at 5 k-points) to 23 s (100 k-points, bands at 4 k-points) on 4 vCPUs, summing to 42 s.", "Our DFT code, HSE06 single point with band energies (10 atoms, 36 k-points, bands at 1 k-point): 84 s on 16 vCPUs (Intel Xeon).", "Our DFT code, r²SCAN DFPT Γ-point phonons, permittivity and Born charges with their ground state (10 atoms, 60 k-points, further k-points of its own for the field's response): 44 s on 16 vCPUs (AMD EPYC).", "pydefect, finite-size charge corrections, 22 runs: 2 to 4 s each on 4 vCPUs, summing to 56 s.", "Its runs, timed or not, include those on the perfect crystal, and the semilocal search for the defect's structures."]}}